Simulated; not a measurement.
{"formula": "Ca2P2S6", "space_group": "P2_1/c", "property": "point defect", "of": {"defect": "Cl on S's site", "site": ["S", "4e", 0.0797, 0.1937, 0.9324]}, "method": {"name": "HSE06 supercell at one k-point, with the atoms held where r²SCAN left them after a search in PBEsol, and corrected for its size", "program": "VASP 6.6.1, with our DFT code for the band gap and the permittivities, and pydefect 0.10.1 for the correction", "known_error": "Twenty donors' levels were 0.13 eV from measured ones on average, but the eight deeper than 0.1 eV were 0.3 off and the worst 1.2; it binds localised holes less deeply than our study in r²SCAN, by up to 2 eV in the widest gaps."}, "notes": ["VASP then ran HSE06 on six of the defect's structures and on the perfect cell, with the atoms held. Those are the states that were stable in r²SCAN or might become so, and the hybrid hasn't tested any other charge. The valence-band top is the perfect cell's highest level, moved by r²SCAN's step from its k-point to the true top, and the gap of 4.2 eV is HSE06's by our DFT code.", "Only the nearest neighbours are listed, so longer bonds may be left out.", "The remaining notes are on the crystal's structure and ground state.", "The gap in r²SCAN is typically 20 to 30% too narrow, by our tests."], "caution": "Some of these results are doubtful; see the notes after them.", "structure": {"cell": {"a": 6.575, "b": 7.316, "c": 11.135, "beta": 124.07}, "sites": [["Ca", "4e", 0.2134, 0.1193, 0.2525], ["P", "4e", 0.1351, 0.6087, 0.0659], ["S", "4e", 0.0797, 0.1937, 0.9324], ["S", "4e", 0.2748, 0.6933, 0.9531], ["S", "4e", 0.3832, 0.0067, 0.7592]], "relaxed_in": "r²SCAN", "starting_structure": "a calculated one from the Materials Project"}, "values": {"host_band_gap_eV": 4.22, "stable_charges": null, "transition_levels": [{"charges": "+1/-1", "above_valence_band_eV": 2.1, "below_conduction_band_eV": 2.13}, {"charges": "-1/-3", "above_valence_band_eV": null, "below_conduction_band_eV": null}]}, "ground_state": {"method": "r²SCAN", "program": "our DFT code", "energy_above_hull_meV_per_atom": 0, "magnetic_order": "none"}, "notes_on_the_results": {"notes": ["Charges from +1 to −3 were calculated, in a supercell of 60 atoms whose images lie 9.8 Å apart. There, at one mean-value k-point, away from Γ, VASP relaxed 17 defect structures with PBEsol, and then, with r²SCAN, the best at each charge that the defect held. A relaxation stops, often at its first step in the second functional, once it is predicted to gain under 4 meV more in the first or 8 meV in the second, and that gain is counted. One that runs out of steps may have up to 50 meV left. The size correction (after Kumagai and Oba) uses a static permittivity of 8.8 to 11.6 by axis. Of three sites it is on the one that is lowest at a charge of +1, by 0.01 and 0.04 eV in PBEsol. Its other charges were started only there, and on another site its levels may differ.", "The study in r²SCAN has these doubts. At a charge of −3, but for the move of the conduction-band bottom to HSE06's, electrons are bound hardly more deeply than in the perfect crystal, if at all, and may lie on the host. So that charge isn't counted. By this method a hole also traps itself in the perfect crystal, by 0.23 eV, so no more than the rest of its depth binds it to the defect. Whether a charge more negative than −1 is stable isn't known, since that turns on an energy that this method can't give. The hybrid ran only on its structures, so a level beside a charge of −3 isn't settled here either.", "As the Fermi level rises through the gap, the defect's charge seems to go from +1 to −1, then −3. (+1/−1) lies 2.10 eV above the valence-band top and 2.13 eV below the conduction-band bottom. It takes more than one electron at once, but there the charge 0 lies 0.08 eV higher, so near that a negative U isn't shown. (−1/−3) isn't settled, and came out 3.75 eV above the valence-band top and 0.47 eV below the conduction-band bottom. It takes more than one electron at once (negative U), and there the charge −2 lies 0.54 eV higher.", "Counting from the valence-band top, the study from r²SCAN's energies, in the same gap, has (+1/0) unsettled at 1.92 eV; (0/−1) at 2.24 eV; (−1/−3) at 3.73 eV. That study's energy at a charge of 0 isn't plain r²SCAN's, whose self-interaction tends to spread a carrier. The trapped hole's energy is taken from its orbital, as calculated in the same structure without that carrier. Not all of that study's levels are settled.", "At a charge of +1, it has 1 P at 2.16 Å, where S had 1 P at 2.03 Å. At a charge of −1, it has 3 Ca at 2.72 to 3.01 Å, 1 P at 3.01 Å and 2 S at 3.11 to 3.27 Å, where S had 1 P at 2.03 Å and 2 Ca at 2.94 to 3.20 Å, and lies 0.8 Å off the site. At a charge of −3, it has 3 Ca at 2.73 to 3.03 Å, 1 P at 2.99 Å and 2 S at 3.09 to 3.24 Å, where S had 1 P at 2.03 Å and 2 Ca at 2.96 to 3.20 Å, and lies 0.9 Å off the site, and one S atom has moved 1.4 Å towards the defect's site.", "With self-interaction taken out, the study in r²SCAN traps a hole 2.24 eV from the valence-band top, at a charge of 0. Methods can differ by half an eV or more on such a carrier, even on one structure.", "HSE06 often makes so wide a gap too narrow, by a few tenths of an eV or, in the widest, by over 2 eV, so levels may lie further from one edge or both than is given, and one just inside the true gap may be missed."]}, "run_times": {"this_property": ["Our DFT code, r²SCAN single point (20 atoms, 24 k-points): 10 s on 4 vCPUs (AMD EPYC).", "Our DFT code, HSE06 single point with band energies (20 atoms, 12 k-points, bands at 3 k-points): 85 s on 16 vCPUs (AMD EPYC).", "Our DFT code, r²SCAN single point with band energies (20 atoms, 54 k-points, bands at 4 k-points): 8 s on 16 vCPUs (AMD EPYC).", "Our DFT code, r²SCAN DFPT Γ-point phonons, permittivity and Born charges with their ground state (20 atoms, 24 k-points, further k-points of its own for the field's response): 45 s on 16 vCPUs (AMD EPYC).", "pydefect, finite-size charge corrections, 49 runs: 2 to 3 s each on 4 vCPUs, summing to 1.7 min.", "Its runs, timed or not, include those on the perfect crystal, and the semilocal search for the defect's structures."]}}